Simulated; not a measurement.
{"formula": "YAlO3", "space_group": "Pnma", "property": "point defect", "of": {"defect": "Mg on Al's site"}, "method": {"name": "r²SCAN supercell at one k-point, searched from several starting structures in PBEsol, corrected for its size, and set against HSE06's band edges, with the energies of the states that are stable or nearly so from a larger supercell of 200 atoms", "program": "VASP 6.6.1, with our DFT code for the band edges and the permittivity, and pydefect 0.10.1 for the correction", "known_error": "Twenty-four acceptors' levels were 0.26 eV from measured ones on average, and mostly too deep, and localised holes were up to 0.8 eV too deep; formation energies were 0.5 eV off for Schottky and Frenkel pairs, nearly all in halides, and a like calculation of neutral oxygen vacancies was 0.8 eV off; those tests had no larger supercell, with which 21 acceptors' error fell from 0.22 to 0.16 eV."}, "notes": ["Charges from +3 to −1 were calculated, in a supercell of 80 atoms whose images lie 10.4 Å apart. There, at one mean-value k-point, away from Γ, VASP relaxed 35 defect structures with PBEsol, and then, with r²SCAN, the best at each charge that the defect held. A relaxation stops, often at its first step in the second functional, once it is predicted to gain under 4 meV more in the first or 8 meV in the second, and that gain is counted. One that runs out of steps may have up to 50 meV left. The size correction (after Kumagai and Oba) uses a static permittivity of 16.2 to 17.6 by axis.", "The remaining notes are on the crystal's structure and ground state.", "The gap in r²SCAN is typically 20 to 30% too narrow, by our tests."], "caution": "Some of these results are doubtful; see the notes after them.", "values": {"host_band_gap_eV": 7.36, "stable_charges": [0, -1], "further_charges_may_be_stable": true, "transition_levels": [{"charges": "0/-1", "above_valence_band_eV": 0.95, "below_conduction_band_eV": 6.41, "kind": "hole localised at the defect"}], "formation_energy_with_fermi_level_at_valence_band_top_eV": {"+1": 2.0, "0": 1.86, "-1": 2.81}, "formation_energy_with_fermi_level_in_mid_gap_eV": -0.87, "growth_for_these_energies": {"favours_the_defect": "most", "chemical_potentials_from_elements_at_0_K_eV": {"Mg": -4.85, "Al": -6.86}, "in_equilibrium_with": ["O₂ gas at 1000 K and 1 bar", "solid Y₂O₃ from the Materials Project", "solid MgO from the Materials Project"]}, "unpaired_electrons": {"0": 1, "-1": 0}, "capture_of_a_carrier": {"charge_before": 0, "captures": "electron", "zero_phonon_line_eV": 6.41, "relaxation_energy_eV": 1.23, "mean_phonon_energy_meV": 66, "huang_rhys_factor": 18.7, "classical_barrier_to_nonradiative_capture_eV": 5.45, "emission_peak_if_radiative_eV": 5.18, "emission_width_at_300_K_eV": 0.73}}, "structure": {"cell": {"a": 5.326, "b": 7.378, "c": 5.18}, "sites": [["Y", "4c", 0.0528, 0.25, 0.4879], ["Al", "4a", 0, 0, 0], ["O", "4c", 0.4783, 0.25, 0.584], ["O", "8d", 0.2066, 0.5443, 0.7063]], "relaxed_in": "r²SCAN", "starting_structure": "a calculated one from the Materials Project"}, "ground_state": {"method": "r²SCAN", "program": "our DFT code", "energy_above_hull_meV_per_atom": 0, "magnetic_order": "none"}, "notes_on_the_results": {"notes": ["Aligned by the mean electrostatic potential, HSE06's valence-band top lies 0.82 eV below r²SCAN's, and its conduction-band bottom 0.28 eV above r²SCAN's, whose gap is 6.27 eV with the supercell's settings. Unless it is said below, a deep level stays put while those edges move, so its depth changes by that edge's shift.", "With r²SCAN, VASP also relaxed the states that are stable or nearly so in a larger supercell, of 200 atoms whose images lie 13.8 Å apart, and corrected them likewise. That changed their energies by −0.03 eV at +1, +0.01 eV at 0 with the hole trapped and −0.02 eV at −1. The results include those changes, while the structures, the relaxation that follows a capture and any other state's energy are the first cell's. Counting from the valence-band top, the first cell alone gave (0/−1) at 0.98 eV.", "At the level (0/−1) the hole is localised on a pair of O that were 2.63 Å apart. Its energy is taken from the orbital that it empties, in the distorted cell with that orbital filled, since r²SCAN would spread it out, and moves with the valence-band top from r²SCAN to HSE06. It isn't known whether the defect can turn positive, since no starting structure put a second hole into the first one's distortion.", "At a charge of −1, it has 6 O at 2.00 Å, where Al had 6 O at 1.91 Å. At a charge of 0 the defect has the localised hole. It is shared by two O, which close from 2.63 to 2.37 Å and hold 44% and 34% of its orbital.", "At a charge of +1 it or the atoms near it can rearrange, but the best such structure that was found misses being stable by 0.13 eV where it comes nearest: it has 6 O at 1.89 to 2.05 Å, where Al had 6 O at 1.91 Å, and one O atom has moved 1.0 Å off its site, and two O have formed a bond of 1.53 Å.", "At a charge of 0 the defect can capture an electron from the conduction-band bottom, which frees 6.41 eV. The atoms then move, by 2.1 amu^½ Å in mass-weighted distance, and give 1.23 eV to phonons, so the emission peaks at 5.18 eV. Of that relaxation, 0.40 eV is the correction for the cell's size, mostly for the ions' polarisation beyond it. The motion and its forces are only those within the cell. By the forces that set off that motion, the phonons' mean energy is 66 meV, and so the Huang–Rhys factor is 19. That makes the band 0.67 eV wide at half its height in the cold, and 0.73 eV at 300 K. The two states' parabolas cross 5.4 eV up, which is the classical barrier to capture without light. Any error in HSE06's gap passes into these energies. Stiff modes rule the phonons' mean energy, so the Huang–Rhys factor is a lower bound. The electron is taken from its band's edge, though by this method it first traps itself in this crystal, by 0.43 eV, which would lower the zero-phonon line by as much. In our tests in GaN, this method's emission peaks were 0.15 to 0.9 eV too low.", "By this method a hole also traps itself in the perfect crystal, by 0.49 eV, so no more than the rest of its depth binds it to the defect.", "O₂ is taken as no richer than at 1000 K and 1 bar, and all else is at 0 K. With the Fermi level less than 4.55 eV below the conduction-band bottom its energy is below zero, so it would form until it had pushed the Fermi level back.", "Only the nearest neighbours are listed, so longer bonds may be left out. HSE06 often makes so wide a gap too narrow, by a few tenths of an eV or, in the widest, by over 2 eV, so levels may lie further from one edge or both than is given, and one just inside the true gap may be missed. The edges' error also passes into the formation energies of charged states, and of those with a shallow or localised carrier."]}, "run_times": {"this_property": ["Our DFT code, r²SCAN single point (20 atoms, 54 k-points): 7 s on 4 vCPUs (Intel Xeon 6975P-C).", "Our DFT code, HSE06 single point with band energies (20 atoms, 24 k-points, bands at 6 k-points): 25 s on 16 vCPUs (Intel Xeon 6975P-C).", "Our DFT code, r²SCAN single point with band energies (20 atoms, 96 k-points, bands at 4 k-points): 18 s on 4 vCPUs (Intel Xeon Platinum 8488C).", "Our DFT code, r²SCAN DFPT Γ-point phonons, permittivity and Born charges with their ground state (20 atoms, 54 k-points, further k-points of its own for the field's response): 4 s on one H100 GPU.", "pydefect, finite-size charge corrections, 42 runs: 2 to 4 s each on 4 vCPUs, summing to 1.8 min.", "Its runs, timed or not, include those on the perfect crystal, and any on an element, but not those behind its hull of competing phases."]}}